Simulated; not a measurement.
{"formula": "KTlAs2", "space_group": "Pm", "property": "band gap", "method": {"name": "HSE06, without phonons or spin–orbit coupling, but for the values that name the coupling", "program": "dft", "known_error": "In our tests HSE06 closed several narrow gaps, of up to 0.3 eV, and an optical one of 0.75 eV. A zero can also be false where the real crystal has a lower symmetry."}, "values": {"band_gap_eV": 0.0, "band_gap_with_spin_orbit_eV": 0.0}, "structure": {"cell": {"a": 5.147, "b": 3.716, "c": 6.329, "beta": 103.27}, "sites": [["K", "1a", 0, 0, 0], ["Tl", "1b", 0.3141, 0.5, 0.5859], ["As", "1a", 0.7705, 0, 0.4521], ["As", "1b", 0.5558, 0.5, 0.2136]], "relaxed_in": "r²SCAN+rVV10", "starting_structure": "a calculated one from the Alexandria database"}, "ground_state": {"method": "r²SCAN+rVV10", "program": "dft", "energy_above_hull_meV_per_atom": 61, "band_gap_eV": 0.0, "band_gap_with_spin_orbit_eV": 0.0, "magnetic_order": "none"}, "notes_on_the_results": {"notes": ["The valence and conduction bands overlap, by at least 0.61 eV.", "When HSE06 is made self-consistent with spin–orbit coupling, any gap is still under 0.05 eV."]}, "run_times": {"this_property": ["HSE06 single point with band energies (4 atoms, 147 k-points, bands at 5 k-points): 19 s on 16 vCPUs (Intel Xeon).", "HSE06+SOC single point with band energies (4 atoms, 147 k-points, bands at 3 k-points): 3.1 min on 16 vCPUs (Intel Xeon).", "Together these used 55 vCPU-minutes."]}}